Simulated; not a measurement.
{"formula": "Ta4N5", "space_group": "I4/m", "property": "core-level binding energy in X-ray photoemission", "of": {"line": "Ta 4f7/2"}, "method": {"name": "HSE06 without the valence electrons' spin–orbit coupling, with a core electron lifted to the Fermi level on one atom in a supercell of 36 atoms, and the valence electrons relaxed (ΔSCF)", "program": "dft", "known_error": "In our tests without moments, this calculation in HSE06 put 15 measured lines of elements past Ti too low by 0.4 to 2.8 eV, so only differences between one element's crystals should be set against measurements."}, "notes": ["By the DFT code's own estimate, its PAW data for the atom with the hole could move these energies by up to 0.25 eV.", "The energies are the calculation's own, with no measured line to set their scale. In the supercell, the DFT code's search for a lower state of the electrons was off. Satellites, vibrations and surfaces are left out."], "values": {"binding_energy_from_the_fermi_level_eV": 23.99, "counted_from": "the Fermi level"}, "structure": {"cell": {"a": 6.862, "c": 4.267}, "sites": [["Ta", "8h", 0.1055, 0.2832, 0], ["N", "2a", 0, 0, 0], ["N", "8h", 0.1915, 0.5916, 0]], "relaxed_in": "r²SCAN", "starting_structure": "a calculated one from the Materials Project"}, "ground_state": {"method": "r²SCAN", "program": "dft", "energy_above_hull_meV_per_atom": 52, "magnetic_order": "none"}, "notes_on_the_results": {"notes": ["The same calculation in plain r²SCAN gives 24.54 eV. Part of that difference is the core's own, and alike in all of the element's crystals."]}, "run_times": {"this_property": ["HSE06 single point (9 atoms, 256 k-points): 41 s on 16 vCPUs (AMD EPYC).", "HSE06 ΔSCF core-level binding energy from a ground state and a spin-polarised core-hole run (36 atoms, 4×4×4 k-mesh): 26 min on 32 vCPUs (AMD EPYC).", "r²SCAN single point (9 atoms, 256 k-points): 6 s on 4 vCPUs (AMD EPYC).", "r²SCAN ΔSCF core-level binding energy from a ground state and a spin-polarised core-hole run (36 atoms, 4×4×4 k-mesh): 94 s on 16 vCPUs (AMD EPYC).", "Together these used 14 vCPU-hours."]}}